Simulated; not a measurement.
{"formula": "MgMn(CO3)2", "space_group": "R-3", "property": "lattice thermal conductivity", "of": {"temperature_K": 600}, "method": {"name": "the phonons' Boltzmann equation with three-phonon, four-phonon and isotope scattering but none by spins, and wave-like tunnelling between branches, on forces from r²SCAN+U", "program": "The DFT code, phono3py 4.13 and FourPhonon 1.3, with our own scripts for the force constants", "known_error": "In our test of r²SCAN near 300 K on 44 crystals that are bonded in three dimensions, it lay typically 13% above single crystals' measured values and 50% above polycrystals', and one in ten was off by a factor of 2. None of those was a metal or a magnet, or held hydrogen."}, "notes": ["The crystal is taken as perfectly ordered, and any mixing of its elements on one kind of site, as in a solid solution, would usually lower the conductivity, and greatly if their masses differ widely.", "The conductivity is a mean over directions, for the perfect lattice as it is at 0 K, whether or not that survives to this temperature.", "The force constants were fitted to the forces in 70 randomly displaced supercells, with Born charges found by perturbation theory with PBEsol+U, on the crystal as relaxed in that, with a U of 3.9 eV on Mn.", "The strongest bonds set the cubic forces' share, which says little of a loosely held atom.", "The carriers' medians are weighted by the heat that each mode carries, and that of the free path needn't be the product of the other two. These medians follow whichever modes still carry the heat, so more scattering can raise them.", "Branches are counted from the lowest at each wavevector.", "The phonons' mesh has 1,089 wavevectors, and a listed mode's share of the heat is that of all its equivalent wavevectors together. The modes nearest Γ also stand for the longer waves that the mesh misses, so their shares, and those of the lowest frequencies, depend on the mesh. The four-phonon rates are sampled at random, so the lifetime and share of a mode that is scattered mostly that way can be far off.", "Tunnelling between branches is in the conductivity, and is left out of the shares of the heat and of the medians.", "The heat capacity and the diffusivity too are the vibrations' alone.", "Wavevectors q are in the reciprocal axes of the conventional cell.", "The remaining notes are on the crystal's structure and ground state.", "In our tests on oxides of divalent Mn or Ni, the gap in r²SCAN with a U was mostly too narrow, by up to 1.8 eV.", "r²SCAN+U can choose the wrong magnetic order, or give one to a crystal that really has none."], "structure": {"cell": {"a": 4.71, "c": 15.28}, "sites": [["Mg", "3a", 0, 0, 0], ["Mn", "3b", 0, 0, 0.5], ["C", "6c", 0, 0, 0.2529], ["O", "18f", 0.0135, 0.2793, 0.7474]], "relaxed_in": "r²SCAN+U (U = 1.7 eV on Mn)", "starting_structure": "a calculated one from the Materials Project"}, "values": {"conductivity_W_per_m_K": 4.2, "conductivity_by_axis_W_per_m_K": {"a": 4.5, "b": 4.5, "c": 3.7}, "isotopically_pure_conductivity_W_per_m_K": 4.2, "conductivity_in_100_nm_grains_W_per_m_K": 3.7, "conductivity_by_axis_within_one_100_nm_grain_W_per_m_K": {"a": 4.0, "b": 4.0, "c": 3.0}, "frequency_below_which_heat_is_carried_in_100_nm_grains_cm-1": {"50%": 119, "90%": 271}, "percent_of_heat_by_the_lowest_three_branches_in_100_nm_grains": 66, "lattice_thermal_diffusivity_mm2_per_s": 1.2, "isochoric_heat_capacity_MJ_per_m3_K": 3.48, "heat_carriers": {"median_free_path_nm": 7.5, "median_speed_km_per_s": 3.5, "median_lifetime_ps": 2.0, "percent_of_heat_capacity_that_carries_half_the_heat": 1.8}, "frequency_below_which_heat_is_carried_cm-1": {"50%": 107, "90%": 260}, "percent_of_heat_by_frequency_cm-1": {"0 to 50": 15, "50 to 100": 29, "100 to 150": 25, "150 to 200": 8, "200 to 250": 10, "250 to 300": 5, "300 to 350": 1, "over 350": 5}, "percent_of_heat_by_branch": {"1": 25, "2": 23, "3": 23, "4": 3, "5": 3, "6": 4, "7 to 30": 19}, "modes_that_carry_the_most_heat": [{"branch": 3, "at": "q = (1/11, 0, 0)", "equivalent_wavevectors": 6, "frequency_cm-1": 62, "speed_km_per_s": 8.2, "lifetime_ps": 5.9, "percent_of_heat": 4.4}, {"branch": 3, "at": "q = (0, 0, 1/3)", "equivalent_wavevectors": 2, "frequency_cm-1": 47, "speed_km_per_s": 6.3, "lifetime_ps": 21, "percent_of_heat": 3.4}, {"branch": 2, "at": "q = (1/11, 0, 0)", "equivalent_wavevectors": 6, "frequency_cm-1": 36, "speed_km_per_s": 4.8, "lifetime_ps": 12, "percent_of_heat": 3.1}, {"branch": 2, "at": "q = (1/11, 0, 1/3)", "equivalent_wavevectors": 6, "frequency_cm-1": 40, "speed_km_per_s": 3.9, "lifetime_ps": 16, "percent_of_heat": 2.4}, {"branch": 3, "at": "q = (0, 1/11, 1/3)", "equivalent_wavevectors": 6, "frequency_cm-1": 71, "speed_km_per_s": 6.8, "lifetime_ps": 4.9, "percent_of_heat": 2.2}, {"branch": 1, "at": "q = (1/11, 0, 1/3)", "equivalent_wavevectors": 6, "frequency_cm-1": 38, "speed_km_per_s": 3.8, "lifetime_ps": 14, "percent_of_heat": 1.9}, {"branch": 1, "at": "q = (0, 1/11, 1/3)", "equivalent_wavevectors": 6, "frequency_cm-1": 43, "speed_km_per_s": 4.1, "lifetime_ps": 10, "percent_of_heat": 1.7}, {"branch": 3, "at": "q = (1/11, 0, 1/3)", "equivalent_wavevectors": 6, "frequency_cm-1": 80, "speed_km_per_s": 7.7, "lifetime_ps": 2.3, "percent_of_heat": 1.4}], "heat_capacity_weighted_anharmonic_linewidth_percent_of_frequency": 3.2, "cubic_forces_at_classical_thermal_displacements_percent_of_harmonic": 17, "four_phonon_percent_of_heat_carrying_phonons_scattering": 18, "tunnelling_percent_of_conductivity": 13}, "ground_state": {"method": "r²SCAN+U", "program": "dft", "energy_above_hull_meV_per_atom": 0, "magnetic_order": "antiferromagnetic"}, "notes_on_the_results": {"notes": ["The forces are those of the antiferromagnetic state that was calculated, at 0 K. Its spins then have less symmetry than the crystal, so the fit averages the force constants over their domains, and misses the harmonic forces by 0.6%. Heat that the spins carry is left out, and so is their scattering of phonons. That scattering would lower the lattice's part, above all where the spins are disordered. In our test at 300 K, MnF₂, MnO and MnTe, and NiO and Fe₂O₃ with a U, came out at 0.7 to 1.4 times their measured conductivities, but Cr₂O₃ at 3.4 times.", "The conductivity would be 34% higher without four-phonon scattering, and 1% higher in the relaxation-time approximation.", "Our own correction for the longest sound waves, which phono3py's mesh samples poorly, gives 9% of the conductivity.", "The grains' walls are taken to scatter every phonon. The conductivity in grains includes 0.54 W/(m K) of tunnelling, which was calculated again with the walls' scattering added to the modes' widths. The values by axis within one grain include tunnelling.", "Tunnelling isn't calculated again for the mean values without four-phonon scattering and with one isotope of each element, but is held at 0.54 W/(m K).", "By the fitted force constants, the lowest optical mode at Γ is 178 cm⁻¹, with 54% of its kinetic energy on O and 40% on Mn; and the lowest mode of the waves that double the cell, at q = (0, 0, 3/2), is 118 cm⁻¹, moving the atoms mostly perpendicular to c, with 62% of its kinetic energy on Mn and 31% on O. A mode can be low because its atoms are heavy, so these shares needn't show which atom is held most loosely.", "A separate calculation of its harmonic spectrum, by frozen waves, found no imaginary mode at its own wavevectors."]}, "run_times": {"this_property": ["Drawing of randomly displaced supercells: 4 s on 4 vCPUs (AMD EPYC).", "r²SCAN+U single point, 74 runs (spin-polarised): from 11 s (60 atoms, 6 k-points) to 46 s (100 atoms, 2×2×2 k-mesh) on 16 vCPUs, summing to 29 min.", "PBEsol+U single point (20 atoms, 48 k-points, spin-polarised): 17 s on 4 vCPUs (AMD EPYC).", "PBEsol+U single point (20 atoms, 216 k-points, spin-polarised): 18 s on 16 vCPUs (AMD EPYC).", "PBEsol+U relaxation (20 atoms, 48 k-points, spin-polarised, 6 steps): 17 s on 16 vCPUs (AMD EPYC).", "PBEsol+U single point with band energies, 3 runs (20 atoms, 216 k-points, spin-polarised): from 18 s (bands at 15 k-points) to 33 s (bands at 188 k-points) on 16 vCPUs (AMD EPYC), summing to 72 s.", "PBEsol+U DFPT permittivity and Born charges with their ground state (20 atoms, 48 k-points, spin-polarised): 2.1 min on 16 vCPUs (AMD EPYC).", "phono3py and FourPhonon, phonon Boltzmann transport with three-phonon scattering and randomly sampled four-phonon processes, after a fit of force constants to given forces (10 atoms, 1,089 three-phonon q-points): 3.6 min on 16 vCPUs (AMD EPYC).", "Together these used 9.9 vCPU-hours."]}}